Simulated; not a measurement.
{"formula": "Co2HfSn", "space_group": "Fm-3m", "property": "magnetic ground state among collinear orders", "method": {"name": "r²SCAN", "program": "dft", "known_error": "On metals of V to Ni other than oxides and halides in our tests, it told rightly whether a magnet has a net moment or is an antiferromagnet in 82 of 96, made strong magnets' net moments 14% too large on average, and gave moments to 13 of 22 that have no magnetic order."}, "notes": ["The moments are spins alone, and a site's is that within a sphere whose radius is about 0.4 of its atom's shortest bond.", "The values with spin–orbit coupling rest on a further run, with no atom moved and the spins started along c. All the others leave it out.", "The polarisation is averaged over about 0.1 eV.", "r²SCAN can give a metal moments that are too large, or that the real one lacks, and can choose the wrong order."], "caution": "Some of these results are doubtful; see the notes after them.", "values": {"magnetic_order": "ferromagnetic", "kind_of_order_is_decided_in_this_method": true, "net_moment_μB_per_formula_unit": 2.0, "magnetisation_T": 0.39, "site_moments_μB": {"Co": 1.23, "Hf": -0.15}, "spin_polarisation_at_fermi_level_percent": 100, "whole_band_gap_of_the_insulating_spin_eV": 1.44, "with_spin_orbit": {"sizes_of_spin_moments_μB": {"Co": 1.23}, "net_spin_moment_μB_per_formula_unit": 2.0}, "without_it_on_the_same_k_points": {"sizes_of_spin_moments_μB": {"Co": 1.23}, "net_spin_moment_μB_per_formula_unit": 2.0}, "list_of_orders": [{"order": "parallel spins", "energy_meV_per_magnetic_atom": 0}, {"order": "spins opposed in 1/6 of the Co–Co pairs at 3.11 Å", "energy_meV_per_magnetic_atom": 63}, {"order": "spins opposed in 1/3 of the Co–Co pairs at 3.11 Å", "energy_meV_per_magnetic_atom": 127}, {"order": "spins opposed in half of the Co–Co pairs at 3.11 Å", "energy_meV_per_magnetic_atom": 147}, {"order": "spins opposed in all of the Co–Co pairs at 3.11 Å (0.9 μB on Co)", "energy_meV_per_magnetic_atom": 370}]}, "measured": ["The measured magnetic order is ferromagnetic, at 2 K, by magnetometry, on a polycrystal (Difalco et al., Journal of Alloys and Compounds, 2022).", "The measured net moment is 2.01 μB per formula unit, or 2.15 when corrected for impurity phases, extrapolated to 0 K, by SQUID magnetometry, on an arc-melted, annealed sample (Difalco et al., Journal of Alloys and Compounds, 2022).", "A real order can be non-collinear, or repeat over a longer distance than any of the few arrangements that are calculated.", "A measured moment includes the orbital part, which a calculation without spin–orbit coupling leaves out.", "Measured: saturation moment per atom 0.5025 μB (polycrystal, SQUID magnetometry).", "Measured: saturation moment per atom 0.3925 μB.", "Measured: saturation moment per atom 0.388 μB (at 4.2 or 5 K)."], "structure": {"cell": {"a": 6.221}, "sites": [["Co", "8c", 0.25, 0.25, 0.25], ["Hf", "4a", 0, 0, 0], ["Sn", "4b", 0.5, 0.5, 0.5]], "relaxed_in": "r²SCAN", "starting_structure": "a measured one from the Crystallography Open Database"}, "ground_state": {"method": "r²SCAN", "program": "dft", "energy_above_hull_meV_per_atom": 0}, "notes_on_the_results": {"notes": ["By their coarse meshes of k-points, the list's energies can be several meV off.", "This is the lowest state found from eight collinear starts. The list's distances and energies, per Co, are from rougher runs with fewer k-points, on the structure relaxed from parallel spins. With the two compared states relaxed and with the full k-points, the best other state of short period lies 126 meV per Co higher. An order that turns over less often, as with two layers up and two down, lies closer to parallel spins, at +59 meV per Co with the full k-points, but isn't counted as the best other state. The list leaves out further states, from +196 up.", "It is a half-metal, with its gap in the minority spin."]}}